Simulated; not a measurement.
{"formula": "RbNpWO6", "space_group": "Imma", "property": "effective masses", "method": {"name": "r²SCAN without spin–orbit coupling or phonons, as the bare bands' conductivity masses, averaged over each edge's carriers at 300 K", "program": "The DFT code and BoltzTraP2 26.3.1", "known_error": "We have no test on magnets or on f bands, whose masses depend strongly on the functional."}, "notes": ["A carrier's mass is the harmonic mean over directions.", "The distance to the next band is the least at one k-point, among the states within 0.1 eV of the edge.", "A density-of-states mass is that of one band with both spins which would hold as many carriers.", "The moments are held in their order, which a real crystal may have lost at 300 K. Another order, even of nearly the same energy, can halve or double a heavy mass.", "In reality an actinide's 5f bands are much changed by spin–orbit coupling and by correlation, which are left out, so the figures for any edge that is made of them are only a rough guide.", "Coordinates of k are in the reciprocal axes of the conventional cell.", "The remaining notes are on the crystal's structure and ground state.", "A partly filled 5f shell has several states in r²SCAN, and a calculation can end in one that is up to 0.1 eV per atom above the lowest, with another gap and another ranking of the magnetic orders.", "The ground state's moments on neptunium are the spins alone, without the orbital moments that spin–orbit coupling brings. The real moments on neptunium, and their order, may be quite different, or they may vanish.", "r²SCAN puts the filled 5f levels of neptunium too high and the empty ones too low, so the real gap may be much wider than r²SCAN's, as it was by 1.5 to 2 eV in our tests of three dioxides.", "The ground state's two gaps alone don't show whether spin–orbit coupling has inverted the bands.", "With spin–orbit coupling a gap in r²SCAN is usually too narrow, unless the bands are inverted, so it needn't be nearer the real one than the gap without.", "r²SCAN can choose the wrong magnetic order, or give one to a crystal that really has none."], "caution": "Some of these results are doubtful; see the notes after them.", "structure": {"cell": {"a": 7.405, "b": 7.789, "c": 10.754}, "sites": [["Rb", "4e", 0, 0.25, 0.6017], ["Np", "4a", 0, 0, 0], ["W", "4c", 0.25, 0.25, 0.25], ["O", "4e", 0, 0.25, 0.2959], ["O", "4e", 0, 0.25, 0.9271], ["O", "16j", 0.2055, 0.0764, 0.1289]], "relaxed_in": "r²SCAN", "starting_structure": "a calculated one from the Alexandria database"}, "values": {"electron_mass_mₑ": 1.4, "electron_masses_by_direction_mₑ": {"along a": 1.0, "along c": 1.3, "along b": 2.4}, "electron_density_of_states_mass_mₑ": 1.6, "effective_density_of_conduction_states_at_300_K_per_cm3": 5.2e+19, "conduction_bottom_at": "zone-boundary point k = (0, 0, 1)", "distance_to_the_next_conduction_band_of_its_spin_eV": 0.01, "distance_to_the_conduction_bottom_of_the_other_spin_eV": 0.41, "hole_mass_mₑ": 2.1, "hole_masses_by_direction_mₑ": {"along c": 1.3, "along b": 2.5, "along a": 3.9}, "hole_density_of_states_mass_mₑ": 1.2, "effective_density_of_valence_states_at_300_K_per_cm3": 3.5e+19, "valence_top_at": "Γ", "distance_to_the_next_valence_band_of_its_spin_eV": 0.2, "distance_to_the_valence_top_of_the_other_spin_eV": 1.72}, "ground_state": {"method": "r²SCAN", "program": "dft", "energy_above_hull_meV_per_atom": 69, "magnetic_order": "ferromagnetic", "kind_of_order_is_decided_in_this_method": false}, "notes_on_the_results": {"notes": ["Spin–orbit coupling, which is left out, takes much of r²SCAN's gap, so the real masses may be far from these, and even several times lighter.", "HSE06 puts the conduction bottom at zone-boundary point k = (0, 0.5, 0.5), so the electrons' masses may differ from these.", "The gap of these bands, 0.30 eV, is well under HSE06's, 2.07, so their edges may be other states than the real ones, or have other shapes.", "The remaining notes are on the crystal's structure and ground state.", "The magnetic order is undecided, since the lowest states are too close to rank with confidence.", "The gap depends on the order: in r²SCAN and on the same k-points, another state, with opposed spins and no net moment, has a gap that is 0.32 eV wider."]}, "run_times": {"this_property": ["r²SCAN single point with band energies, 6 runs (18 atoms, 128 k-points, spin-polarised): from 56 s (bands at 38 k-points) to 2.2 min (bands at 254 k-points) on 16 vCPUs (Intel Xeon), summing to 9.2 min.", "BoltzTraP2, band interpolation and Boltzmann transport (18 atoms, 8 bands, 512 irreducible k-points): 14 s on 4 vCPUs (Intel Xeon).", "Together these used 2.5 vCPU-hours."]}}